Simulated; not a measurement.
{"formula": "FePd5Cu6", "space_group": "Immm", "property": "electric field gradients and quadrupole couplings", "method": {"name": "r²SCAN", "program": "our DFT code", "known_error": "In our tests on 74 crystals, none a known magnet or with a U, 83 quadrupole couplings lay typically 10% from the measured ones, but small ones can be far off, and in four salts with nearly degenerate d orbitals Fe's Mössbauer splittings were mostly 1.6 to 3 times too large."}, "notes": ["The gradients are for atoms at rest. Vzz is the tensor's principal value of largest size. A coupling is the size of eQVzz/h, for the isotope's tabulated quadrupole moment Q (Stone, IAEA, INDC(NDS)-0833, 2021). A site's number counts its element's sites in the structure's order.", "The gradients are those of the magnetic state, whose order, uneven filling of the orbitals or slight distortion can give a site a gradient or an asymmetry that the structure's symmetry forbids. Where it makes a site's atoms differ, the largest is given. An NQR line leaves out the hyperfine field of that order, which would split it.", "The remaining notes are on the crystal's structure and ground state.", "r²SCAN puts the magnetic metals Cr, Fe and Co too low in energy beside many of their compounds, so one that has been made can seem unstable, most of all where that element is among its competing phases.", "r²SCAN can give a metal moments that are too large, or that the real one lacks, and can choose the wrong order."], "caution": "Some of these results are doubtful; see the notes after them.", "values": {"sites": {"Fe": {"Vzz_1e21_V_per_m2": 5.29, "asymmetry": 0.04}, "Pd1": {"Vzz_1e21_V_per_m2": 3.41, "asymmetry": 0.13, "isotope": "105Pd", "quadrupole_coupling_size_MHz": 54.5, "highest_NQR_line_MHz": 16.3}, "Pd2": {"Vzz_1e21_V_per_m2": 2.85, "asymmetry": 0.51, "isotope": "105Pd", "quadrupole_coupling_size_MHz": 45.5, "highest_NQR_line_MHz": 13.0}, "Pd3": {"Vzz_1e21_V_per_m2": null}, "Cu1": {"Vzz_1e21_V_per_m2": 2.43, "asymmetry": 0.07, "Vzz_axis": "along a", "isotope": "63Cu", "quadrupole_coupling_size_MHz": 12.9, "highest_NQR_line_MHz": 6.47}, "Cu2": {"Vzz_1e21_V_per_m2": 2.15, "asymmetry": 0.25, "Vzz_axis": "at 68° to its shortest bond (to Pd)", "isotope": "63Cu", "quadrupole_coupling_size_MHz": 11.4, "highest_NQR_line_MHz": 5.77}}}, "structure": {"cell": {"a": 3.84, "b": 7.092, "c": 11.554}, "sites": [["Fe", "2a", 0, 0, 0], ["Pd", "2d", 0.5, 0, 0.5], ["Pd", "4i", 0, 0, 0.3293], ["Pd", "4j", 0.5, 0, 0.1555], ["Cu", "4h", 0, 0.2428, 0.5], ["Cu", "8l", 0, 0.252, 0.1664]], "relaxed_in": "r²SCAN", "starting_structure": "a calculated one from the Alexandria database"}, "ground_state": {"method": "r²SCAN", "program": "our DFT code", "energy_above_hull_meV_per_atom": 62, "magnetic_order": "ferromagnetic"}, "notes_on_the_results": {"notes": ["In 10²¹ V/m², Vzz comes out as +0.38 (asymmetry 0.09) at Pd3. That isn't given as a value, since it changes much with the k-points.", "By Löwdin's projections, Cu1's d orbitals hold 9.76 electrons, and dxy + dx²−y² − (dxz + dyz)/2 − dz² is +0.01, with z along the axis of Vzz; Cu2's d orbitals hold 9.76 electrons, and dxy + dx²−y² − (dxz + dyz)/2 − dz² is +0.01, with z along the axis of Vzz. These counts move charge from anions to cations, so they compare only between sites with like neighbours, and to about 0.03 electron. A positive imbalance makes Vzz more positive, but uneven p orbitals, which aren't counted, often outweigh it.", "The gradient at Pd1 and Pd2 is what is left of large parts that cancel. In our repeats of gradients over 0.3 × 10²¹ V/m² that passed our other checks, our DFT code's and VASP's sizes differed by over a quarter at 3 of 36 sites of Pd and 12 of 55 of Pt.", "At Fe, Pd1 and Pd2, a coarser mesh of k-points may change the gradient by up to a quarter, or by 0.04 × 10²¹ V/m² where it is small."]}, "run_times": {"this_property": ["Our DFT code, r²SCAN single point with electric field gradients, 2 runs (12 atoms, spin-polarised): 39 s (540 k-points) and 66 s (1,152 k-points) on 16 vCPUs (AMD EPYC).", "Our DFT code, r²SCAN single point (12 atoms, 768 k-points, spin-polarised): 71 s on 16 vCPUs (AMD EPYC).", "Together these used 47 vCPU-minutes."]}}